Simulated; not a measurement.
{"formula": "NiSeO3", "space_group": "Pnma", "property": "refractive index and optical absorption", "method": {"name": "r²SCAN+U by independent particles, moved to HSE06's gap, without excitons, local fields, phonons or spin–orbit coupling", "program": "dft", "known_error": "We have no test on magnets, and in our tests on 54 other crystals with direct gaps over 1.2 eV, it missed the refractive index measured below the gap by 3% on average."}, "notes": ["In a magnet one shift for all transitions is crude, and those within an ion's own shell, which colour many such crystals, are missing.", "The onsets share the error of HSE06's gap. In our tests on 44 magnetic insulators of 3d metals, HSE06 missed the measured gap, mostly an edge of absorption, by 0.7 eV on average, and was usually too wide.", "Coordinates of k are in the reciprocal axes of the conventional cell.", "The remaining notes are on the crystal's structure and ground state.", "A real form can lie above another if it is made at high pressure or temperature. DFT can also misrank two forms, as r²SCAN puts rutile above anatase, and hcp Co above bcc.", "In our tests on oxides of divalent Mn or Ni, the gap in r²SCAN with a U was mostly too narrow, by up to 1.8 eV.", "r²SCAN+U can choose the wrong magnetic order, or give one to a crystal that really has none."], "values": {"refractive_index_at_long_wavelengths": 2.07, "electronic_permittivity": 4.3, "refractive_index_at_589_nm": 2.12, "refractive_index_at_589_nm_by_polarisation": {"along a": 2.02, "along b": 2.18, "along c": 2.16}, "birefringence_at_long_wavelengths": 0.148, "birefringence_at_589_nm": 0.156, "abbe_number": 32, "onset_of_direct_absorption_at_1_per_μm_eV": 4.62, "onset_above_band_gap_eV": 0.2, "onset_of_direct_absorption_at_10_per_μm_eV": 4.8, "direct_absorption_at_589_nm_per_μm": 0, "efficiency_of_an_ideal_solar_cell_0.5_μm_thick_by_direct_absorption_percent": 0.0}, "structure": {"cell": {"a": 5.903, "b": 7.548, "c": 4.949}, "sites": [["Ni", "4a", 0, 0, 0], ["Se", "4c", 0.0212, 0.25, 0.4805], ["O", "4c", 0.0719, 0.25, 0.8237], ["O", "8d", 0.183, 0.0753, 0.361]], "relaxed_in": "r²SCAN+U (U = 2.4 eV on Ni)", "starting_structure": "a calculated one from the Materials Project"}, "ground_state": {"method": "r²SCAN+U", "program": "dft", "energy_above_hull_meV_per_atom": 17, "magnetic_order": "antiferromagnetic"}, "notes_on_the_results": {"notes": ["Every transition is moved up by 1.06 eV, which makes the least direct gap 4.47 eV, as in HSE06. The band gap in HSE06 is 4.43 eV, and without phonons nothing is absorbed between the two.", "The transition across r²SCAN+U's least direct gap, at a point near k = (0, 0.17, 0), is weak: its Kane energy 2|p|²/m is 0.02 eV, as a mean over polarisations (0.00 along a, 0.05 along b and 0.01 along c). The first transition at that point whose mean Kane energy is 1 eV or more lies 2.68 eV higher.", "The polarisations' onsets lie close together: their spread, from where one reaches 1 per μm to where all do, is 0.03 eV.", "Up to 11 eV, the mean ε₂, smoothed, has a peak of 5.8 at 7.4 eV.", "The remaining notes are on the crystal's structure and ground state.", "The crystal lies 17 meV per atom above another structure of this formula, one from the Materials Project in space group C2/c."]}, "run_times": {"this_property": ["HSE06 single point with band energies (20 atoms, 24 k-points, bands at 3 k-points, spin-polarised): 46 s on 16 vCPUs (AMD EPYC).", "r²SCAN+U single point with independent-particle optics, 2 runs (20 atoms, 180 k-points, spin-polarised): 61 s (1 k-point for the optics, 50 empty bands) and 17 min (72 empty bands) on 16 vCPUs (AMD EPYC).", "Together these used 5.0 vCPU-hours."]}}